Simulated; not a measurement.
{"formula": "La6Sn2NF", "space_group": "Fm-3m", "property": "optical response and colour of a metal", "method": {"name": "r²SCAN+rVV10", "program": "dft", "known_error": "In our tests on 21 metals, its reflectance near 633 nm missed the measured one by 4 percentage points in the median, but by 19 to 28 in copper, TiN and AuAl₂, and in an earlier test by 38 in VN."}, "notes": ["The spectrum is that of independent particles, without local fields or spin–orbit coupling. The free electrons' damping isn't calculated, but taken as 0.1 eV. The transitions between bands are smeared by 0.1 eV, and their lifetimes, which would smooth peaks and dips, are left out.", "A reflectance is a flat surface's at normal incidence, and the colour is that of its mirror reflection in daylight. They and ε are means over polarisations. The film is free-standing and has that mean ε, and the sunlight is AM1.5G. The sphere is far smaller than the wavelength, and a value for a range is a mean over photon energy. The dip is the lowest clear local minimum from 390 to 750 nm, and its place is only rough.", "r²SCAN+rVV10 misplaces the f levels of La, so the transitions from or to them are unreliable.", "The lowest plasmon is taken as the first energy at which ε₁ rises through zero with an ε₂ under 2, or under 5 if that zero is sharp. The strongest peak of energy loss can lie far higher. Over 8 eV ε₁ often grazes zero, so the plasmon can be many eV wide, and another zero could have counted. Its energy hasn't been tested against measurement."], "structure": {"cell": {"a": 10.153}, "sites": [["La", "24e", 0.244, 0, 0], ["Sn", "8c", 0.25, 0.25, 0.25], ["N", "4a", 0, 0, 0], ["F", "4b", 0.5, 0.5, 0.5]], "relaxed_in": "r²SCAN+rVV10", "starting_structure": "a calculated one from the Alexandria database"}, "values": {"unscreened_plasma_energy_of_free_electrons_eV": 4.29, "lowest_plasmon_eV": 9.34, "interband_onset_eV": null, "reflectance_percent": {"450 nm": 42, "550 nm": 48, "633 nm": 52, "650 nm": 51}, "permittivity_at_633_nm": {"ε1": -1.0, "ε2": 16}, "dip_in_reflectance": {"wavelength_nm": 460, "reflectance_percent": 42}, "interband_ε2": {"0.5 eV": 35, "0.75 eV": 22, "1 eV": 13, "1.25 eV": 18, "1.5 eV": 15, "2 eV": 15, "3 eV": 12, "5 eV": 6.4}, "plasmonic_quality_−ε1/ε2_at_633_nm": 0.06, "colour_CIELAB": {"L*": 75, "a*": 2, "b*": 5, "C*": 5}, "sunlight_absorbed_by_an_opaque_piece_percent": 45, "daylight_through_a_10_nm_film_percent": 33, "absorption_of_a_small_sphere_in_water_um2_per_um3": {"400 to 700 nm": 20, "700 to 1350 nm": 8.4}, "mean_interband_ε2_from_800_to_2500_nm": 19}, "ground_state": {"method": "r²SCAN+rVV10", "program": "dft", "energy_above_hull_meV_per_atom": 43, "magnetic_order": "none"}, "notes_on_the_results": {"notes": ["The mean ε₁ first rises through zero at 1.73 eV, but with an ε₂ of 15 that is too damped to count as a plasmon. The lowest zero that is sharp, or has little loss, is the plasmon at 9.34 eV.", "Up to 8 eV, the mean ε₂ of the transitions between bands has local peaks of 19 at 1.3 eV, 9.5 at 4.6 eV and 4.1 at 6.8 eV. It is already over 1 at 0.3 eV, the lowest energy that is looked at, so no onset is given. A clear window, in which it stays under 1 just above the plasmon, is looked for only where the plasmon lies under 5 eV.", "The absorption of a small sphere of it in water has no strong, clear peak between 0.5 and 5 eV, but rises to 75 μm² per μm³ by 5 eV. The sphere's plasmon needs ε₁ near −3.5 and a small ε₂."]}, "run_times": {"this_property": ["r²SCAN+rVV10 single point with independent-particle optics (10 atoms, 6×6×6 k-mesh, 200 bands, k·p interpolation between the k-points): 75 s on 4 vCPUs (AMD EPYC)."]}}